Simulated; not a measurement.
{"formula": "TlLaGeSe4", "space_group": "Pbca", "property": "point defect", "of": {"defect": "interstitial H"}, "method": {"name": "r²SCAN+rVV10 supercell at one k-point, searched from several starting structures in PBEsol, corrected for its size, and set against HSE06's band edges", "program": "VASP 6.6.1, with our DFT code for the band edges and the permittivity, and pydefect 0.10.1 for the correction"}, "notes": ["Charges from +1 to −1 were calculated, in a supercell of 112 atoms whose images lie 13.6 Å apart. There, at one mean-value k-point, away from Γ, VASP relaxed eleven defect structures with PBEsol, and then, with r²SCAN+rVV10, the best at each charge that the defect held. A relaxation stops, often at its first step in the second functional, once it is predicted to gain under 4 meV more in the first or 8 meV in the second, and that gain is counted. One that runs out of steps may have up to 50 meV left. The size correction (after Kumagai and Oba) uses a static permittivity taken as 14.4 to 19.1 by axis. In our DFT code's perturbation theory with r²SCAN a polar vibration is too near zero in frequency to fix the permittivity, and that vibration is taken as real and very soft.", "H₂ is taken as no richer than at 1000 K and 1 bar, and all else is at 0 K.", "Only its likeliest places were calculated, so a lower one may have been missed. Only the nearest neighbours are listed, so longer bonds may be left out.", "The remaining notes are on the crystal's structure and ground state.", "The gap in r²SCAN+rVV10 is typically 20 to 30% too narrow, by our tests.", "With spin–orbit coupling a gap in r²SCAN+rVV10 is usually too narrow, so it needn't be nearer the real one than the gap without."], "caution": "Some of these results are doubtful; see the notes after them.", "values": {"host_band_gap_eV": 1.99, "stable_charges": [1, -1], "transition_levels": [{"charges": "+1/-1", "above_valence_band_eV": 1.27, "below_conduction_band_eV": 0.72}], "formation_energy_with_fermi_level_at_valence_band_top_eV": {"+1": 0.38, "-1": 2.93}, "formation_energy_with_fermi_level_in_mid_gap_eV": 1.38, "growth_for_these_energies": {"favours_the_defect": "most", "chemical_potentials_from_elements_at_0_K_eV": {"H": -0.71}, "in_equilibrium_with": ["H₂ gas at 1000 K and 1 bar"]}}, "structure": {"cell": {"a": 7.132, "b": 19.116, "c": 11.54}, "sites": [["Tl", "8c", 0.1695, 0.1969, 0.2476], ["La", "8c", 0.2277, 0.0664, 0.8935], ["Ge", "8c", 0.2158, 0.1134, 0.5564], ["Se", "8c", 0.0331, 0.685, 0.0015], ["Se", "8c", 0.0726, 0.5844, 0.4069], ["Se", "8c", 0.0932, 0.6605, 0.7031], ["Se", "8c", 0.1232, 0.0047, 0.6411]], "relaxed_in": "r²SCAN+rVV10", "starting_structure": "a measured one from the Crystallography Open Database"}, "ground_state": {"method": "r²SCAN+rVV10", "program": "our DFT code", "energy_above_hull_meV_per_atom": 0, "magnetic_order": "none"}, "notes_on_the_results": {"notes": ["Aligned by the mean electrostatic potential, HSE06's valence-band top lies 0.20 eV below r²SCAN+rVV10's, and its conduction-band bottom 0.18 eV above r²SCAN+rVV10's, whose gap is 1.61 eV with the supercell's settings. These values leave out spin–orbit coupling, which narrows the ground state's gap by 0.13 eV. Unless it is said below, a deep level stays put while those edges move, so its depth changes by that edge's shift.", "The level (+1/−1) takes more than one electron at once (negative U), and there the charge 0 lies 0.24 eV higher with its electron self-trapped (and its self-interaction taken out).", "At a charge of +1, it has 1 Se at 1.49 Å. At a charge of −1, it has 1 Se at 1.47 Å, and one Se atom has moved 0.9 Å towards it.", "The following capture's numbers are only for information, and aren't settled, since one of its two states is never stable. At a charge of 0 the defect can capture a hole from the valence-band top, which frees 1.51 eV. The atoms then move, by 7.2 amu^½ Å in mass-weighted distance, and give 0.62 eV to phonons, so the emission peaks at 0.89 eV. Of that relaxation, 0.08 eV is the correction for the cell's size, mostly for the ions' polarisation beyond it. The motion and its forces are only those within the cell. By the forces that set off that motion, the phonons' mean energy is 18 meV, and so the Huang–Rhys factor is 35. That makes the band 0.25 eV wide at half its height in the cold, and 0.43 eV at 300 K. The two states' parabolas cross 0.32 eV up, which is the classical barrier to capture without light. Any error in HSE06's gap passes into these energies. This capture is at the level (+1/0), 1.51 eV above the valence-band top and 0.48 eV below the conduction-band bottom. That isn't among the levels above, since the state at a charge of 0 misses being stable by 0.24 eV where it comes nearest. In that state the electron traps itself. 25% of its orbital is on one Ge, with 50% in all on four Se nearby. The Ge's 4 bonds to Se, of 2.32 to 2.46 Å, lengthen by between 0.08 and 0.25 Å.", "H is bonded at −1 as it is at +1, so it isn't a hydride there, and the two electrons are on the host.", "With the Fermi level at the valence-band top, the formation energy is 1.89 eV at a charge of 0. By these runs that charge is never stable.", "The remaining notes are on the crystal's structure and ground state.", "The ground state's band edges weren't searched for again with spin–orbit coupling, so its gap with that may be too wide."], "on_the_method": {"known_error": "This sort of defect wasn't checked systematically, but donors' levels deeper than 0.1 eV were 0.4 eV from measured ones on average, and anion vacancies' 0.6 eV; formation energies were 0.5 eV off for Schottky and Frenkel pairs, nearly all in halides, and a like calculation of neutral oxygen vacancies was 0.8 eV off."}}, "run_times": {"this_property": ["Our DFT code, r²SCAN single point (56 atoms, 6 k-points): 1.7 min on 4 vCPUs (Intel Xeon).", "Our DFT code, r²SCAN single point (56 atoms, 30 k-points): 59 s on 16 vCPUs (Intel Xeon).", "Our DFT code, r²SCAN single point with band energies, 5 runs (56 atoms): from 33 s (6 k-points, bands at 23 k-points) to 1.8 min (6 k-points, bands at 42 k-points) on 16 vCPUs, summing to 4.8 min.", "Our DFT code, HSE06 single point with band energies (56 atoms, 4 k-points, bands at 3 k-points): 17 min on 32 vCPUs (Intel Xeon).", "Our DFT code, r²SCAN DFPT Γ-point phonons, permittivity and Born charges with their ground state (56 atoms, 12 k-points, further k-points of its own for the field's response): 16 min on 16 vCPUs (Intel Xeon).", "pydefect, finite-size charge corrections, 14 runs: 2 to 6 s each on 4 vCPUs (AMD EPYC), summing to 35 s.", "Its runs, timed or not, include those on the perfect crystal, and any on an element, but not those behind its hull of competing phases."]}}